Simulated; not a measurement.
{"formula": "NaTl3Np2Te6", "space_group": "C2/m", "property": "Mössbauer parameters", "of": {"nucleus": "237Np"}, "method": {"name": "r²SCAN+rVV10", "program": "dft", "known_error": "In our tests its isomer shifts missed 6 measured ones by 6 mm/s on average, of a range of 92."}, "notes": ["The parameters are for atoms at rest. They are calculated with harder PAW data than usual. Velocities are for the γ ray of 59.54 keV. The coupling is eQVzz, for the ground level's tabulated quadrupole moment Q of +3886 mb (Stone, IAEA, INDC(NDS)-0833, 2021).", "The isomer shift is against NpAl₂, from the density at the nucleus by a straight line that is fitted to the measured shifts of 6 sites. So few sites, of which only one is in a metal, make the known error itself unsure. The one of Np(VI) was missed by 16 mm/s when it was left out of the fit. We haven't compared this nucleus's calculated couplings with measured ones.", "Spin–orbit coupling is left out, which can move the gradients at and beside Tl, Np and Te. In our tests it moved some heavy elements' by next to nothing, and Bi's in Bi₂Se₃ by over half.", "The gradients are those of the magnetic state, whose order, uneven filling of the orbitals or slight distortion can give a site a gradient or an asymmetry that the structure's symmetry forbids.", "The remaining notes are on the crystal's structure and ground state.", "A partly filled 5f shell has several states in r²SCAN, and a calculation can end in one that is up to 0.1 eV per atom above the lowest, with another gap and another ranking of the magnetic orders.", "The ground state's moments on neptunium are the spins alone, without the orbital moments that spin–orbit coupling brings. The real moments on neptunium, and their order, may be quite different, or they may vanish.", "With moments on an open 5f shell, the gap in r²SCAN+rVV10 was typically one to two thirds of HSE06's in our tests, both without spin–orbit coupling, which may narrow them.", "With spin–orbit coupling a gap in r²SCAN+rVV10 is usually too narrow, so it needn't be nearer the real one than the gap without.", "r²SCAN+rVV10 can choose the wrong magnetic order, or give one to a crystal that really has none."], "structure": {"cell": {"a": 7.755, "b": 13.37, "c": 8.409, "beta": 107.61}, "sites": [["Na", "2a", 0, 0, 0], ["Tl", "2d", 0, 0.5, 0.5], ["Tl", "4h", 0, 0.159, 0.5], ["Np", "4g", 0, 0.3318, 0], ["Te", "4i", 0.2804, 0, 0.7895], ["Te", "8j", 0.249, 0.3235, 0.7774]], "relaxed_in": "r²SCAN+rVV10", "starting_structure": "a calculated one from the Alexandria database"}, "values": {"sites": {"Np": {"isomer_shift_mm_per_s": 5, "quadrupole_coupling_mm_per_s": null}}}, "ground_state": {"method": "r²SCAN+rVV10", "program": "dft", "energy_above_hull_meV_per_atom": 37, "magnetic_order": "antiferromagnetic"}, "notes_on_the_results": {"notes": ["At Np the calculation gives a quadrupole coupling eQVzz of −2.67 mm/s, from Vzz = −1.36 at 49° to its shortest bond (to Te) and η = 0.30, with Vzz in 10²¹ V/m².", "No quadrupole coupling is given as a value, since the f shell may be partly filled, and this calculation can't be relied on for which of its orbitals are filled.", "No hyperfine field is given, since at Np it usually comes mostly from the 5f electrons' orbital moment, which needs spin–orbit coupling."]}, "run_times": {"this_property": ["r²SCAN+rVV10 single point with electric field gradients (12 atoms, 100 k-points, spin-polarised, 800 eV cutoff): 3.4 min on 16 vCPUs (AMD EPYC)."]}}